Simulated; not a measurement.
{"formula": "FePd14Pt", "space_group": "Amm2", "property": "plasma frequency and Fermi velocity", "method": {"name": "r²SCAN", "program": "The DFT code and BoltzTraP2 26.3.1", "known_error": "In our tests on 28 metals, its plasma frequencies missed the measured ones by 13% in the median and were mostly too high, most of all in the magnets Fe and FeSn, at 1.7 and 2.6 times the measured."}, "notes": ["BoltzTraP2 interpolated the bands from 7515 irreducible k-points. The sums over the Fermi surface are at 300 K, without spin–orbit coupling. The plasma frequency is Drude's, unscreened. All electrons are taken to have one mean free path λ, which isn't calculated. Correlations that make electrons heavier are left out.", "These are the figures of the magnetic order that is given, and can change much with that order.", "The remaining notes are on the crystal's structure and ground state.", "r²SCAN puts the magnetic metals Cr, Fe and Co too low in energy beside many of their compounds, so one that has been made can seem unstable, most of all where that element is among its competing phases.", "r²SCAN can give a metal moments that are too large, or that the real one lacks, and can choose the wrong order."], "structure": {"cell": {"a": 9.034, "b": 5.51, "c": 9.555}, "sites": [["Fe", "2a", 0, 0, 0], ["Pd", "2b", 0.5, 0, 0.1676], ["Pd", "2b", 0.5, 0, 0.6677], ["Pd", "4c", 0.246, 0, 0.8366], ["Pd", "4c", 0.2505, 0, 0.335], ["Pd", "4d", 0, 0.2491, 0.2524], ["Pd", "4e", 0.5, 0.2495, 0.9181], ["Pd", "8f", 0.2445, 0.2474, 0.0838], ["Pt", "2a", 0, 0, 0.5005]], "relaxed_in": "r²SCAN", "starting_structure": "a calculated one from the Alexandria database"}, "values": {"plasma_frequency_eV": 4.41, "rms_fermi_velocity_1e5_m_per_s": 3.19, "resistivity_times_mean_free_path_1e-16_ohm_m2": 10.7, "lowest_plasma_frequency_eV": 3.58, "highest_plasma_frequency_eV": 4.85, "resistivity_times_mean_free_path_along_best_axis_1e-16_ohm_m2": 9.33, "resistivity_times_mean_free_path_along_worst_axis_1e-16_ohm_m2": 14.4, "spin_polarisation_of_current_percent": 28}, "ground_state": {"method": "r²SCAN", "program": "dft", "energy_above_hull_meV_per_atom": 22, "magnetic_order": "ferromagnetic"}, "notes_on_the_results": {"notes": ["The plasma frequency is 4.85 eV along c, 4.69 along b and 3.58 along a, with a root mean square of 4.41.", "The resistivity times λ is 9.33 × 10⁻¹⁶ Ω m² along c, 9.56 along b and 14.4 along a, with a harmonic mean of 10.7.", "The mean plasma frequency is 3.52 eV for the majority spin and 2.65 eV for the minority spin, which add in squares. In these sums the two spins have 0.13 and 0.96 states per eV and atom, with root-mean-square velocities of 7.51 and 2.04 × 10⁵ m/s. With one relaxation time, the current's spin polarisation is 28%, in favour of the majority spin."]}, "run_times": {"this_property": ["r²SCAN single point with band energies, 61 runs (16 atoms, 1,008 k-points, spin-polarised): from 86 s (bands at 65 k-points) to 7.5 min (bands at 232 k-points) on 16 vCPUs, summing to 3.1 h.", "BoltzTraP2, band interpolation and Boltzmann transport, 5 runs (16 atoms, 43 bands): from 14 s (65 irreducible k-points) to 74 s (2,778 irreducible k-points) on 4 vCPUs (Intel Xeon), summing to 2.9 min.", "BoltzTraP2, band interpolation and Boltzmann transport (16 atoms, 43 bands, 7,515 irreducible k-points): 3.9 min on 32 vCPUs (Intel Xeon).", "Together these used 51 vCPU-hours."]}}